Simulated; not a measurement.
{"series": "Core levels after a step on bare Ta(110): SiH₄ loses one H after another, the first as it arrives from the gas", "what_changes": "the number of ligands already lost", "about": "These values are gathered from the members' own records, and the series may have further members that aren't given here. A pair of members is compared in the methods that have both. The methods disagree on it if two put it in opposite orders, each by more than any stated margin, and it's otherwise too close to tell if one is within that margin. Signs are counted likewise. A percentage is null where the mean size is within the margin. Agreement between methods doesn't show that they're right.", "quantities": [{"quantity": "Si 2p3/2 binding energy from the Fermi level, in eV", "methods_and_checks": ["Plane-wave PAW DFT in VASP 6.6.1, as the difference of total energies with and without a core hole, corrected on a surface for the hole's periodic images. Each functional takes the same structure, which r²SCAN+rVV10 in our DFT code relaxed, mostly from a learned potential's proposal. Each element's binding energies are tied to one measured line, so the functionals' agreement on their size shows little, and it's their changes between members that test them. The runs have a frozen core, and on our test molecules r²SCAN's 2p shifts of Al, Si, P and S were on average 6 to 7% larger than all-electron PySCF's, by up to 0.6 eV, and some metals' were off by as large a share or more. A small shift whose initial- and final-state parts nearly cancel can be off by a larger one. A member with unlike atoms of an element gives the sort that its note names. Unless the quantity names an element, that atom can be of another element from one member to the next, as the one that binds comes first. Outside metals each face has its own zero, its vacuum level, so a change of binding energy between faces includes that of their potentials, and spectra wouldn't show it as it stands. Members can differ in their site and coverage, and their own records have the known errors."], "members": [{"member": "0", "note": "2p3/2 of Si in SiH3, bonded to 3 H, and to 3 Ta of the surface; its own record has a doubt; its sort is unchecked against measurements", "r²SCAN": 99.41, "RPBE": 99.5, "PBEsol": 99.54}, {"member": "1", "note": "2p3/2 of Si in SiH2, bonded to 2 H, and to 4 Ta of the surface; its sort is unchecked against measurements", "r²SCAN": 98.74, "RPBE": 98.86, "PBEsol": 98.95}], "agreement": {"margin": 0.1, "all methods": {"on_each_member's_sign": {"agree": 2, "disagree": 0}, "on_each_pair's_order": {"agree": 1, "disagree": 0}}, "RPBE against r²SCAN": {"on_each_member's_sign": {"agree": 2, "disagree": 0}, "on_each_pair's_order": {"agree": 1, "disagree": 0}, "mean_difference": 0.105, "mean_absolute_difference_as_percent_of_the_mean_size": 0.1, "mean_absolute_difference_in_changes_between_members_as_percent_of_their_mean_size": 4.5}, "PBEsol against r²SCAN": {"on_each_member's_sign": {"agree": 2, "disagree": 0}, "on_each_pair's_order": {"agree": 1, "disagree": 0}, "mean_difference": 0.17, "mean_absolute_difference_as_percent_of_the_mean_size": 0.2, "mean_absolute_difference_in_changes_between_members_as_percent_of_their_mean_size": 11.9}}}, {"quantity": "shift from the substrate's own line, of a surface atom that the species has changed, in eV", "methods_and_checks": ["Plane-wave PAW DFT in VASP 6.6.1, as the difference of total energies with and without a core hole, corrected on a surface for the hole's periodic images. Each functional takes the same structure, which r²SCAN+rVV10 in our DFT code relaxed, mostly from a learned potential's proposal. Each element's binding energies are tied to one measured line, so the functionals' agreement on their size shows little, and it's their changes between members that test them. The runs have a frozen core, and on our test molecules r²SCAN's 2p shifts of Al, Si, P and S were on average 6 to 7% larger than all-electron PySCF's, by up to 0.6 eV, and some metals' were off by as large a share or more. A small shift whose initial- and final-state parts nearly cancel can be off by a larger one. A member with unlike atoms of an element gives the sort that its note names. Unless the quantity names an element, that atom can be of another element from one member to the next, as the one that binds comes first. Outside metals each face has its own zero, its vacuum level, so a change of binding energy between faces includes that of their potentials, and spectra wouldn't show it as it stands. Members can differ in their site and coverage, and their own records have the known errors."], "members": [{"member": "0", "note": "4f7/2 of surface Ta bonded to H and 10 Ta, and to Si of the species; its own record has a doubt; its sort is unchecked against measurements", "r²SCAN": 0.3, "RPBE": 0.28, "PBEsol": 0.28}, {"member": "1", "note": "4f7/2 of surface Ta bonded to H and 10 Ta, and to Si of the species; its sort is unchecked against measurements", "r²SCAN": 0.24, "RPBE": 0.22, "PBEsol": 0.22}], "agreement": {"margin": 0.1, "all methods": {"on_each_member's_sign": {"agree": 2, "disagree": 0}, "on_each_pair's_order": {"agree": 0, "disagree": 0, "too_close_to_tell": 1}}, "RPBE against r²SCAN": {"on_each_member's_sign": {"agree": 2, "disagree": 0}, "on_each_pair's_order": {"agree": 0, "disagree": 0, "too_close_to_tell": 1}, "mean_difference": -0.02, "mean_absolute_difference_as_percent_of_the_mean_size": 7.4, "mean_absolute_difference_in_changes_between_members_as_percent_of_their_mean_size": null}, "PBEsol against r²SCAN": {"on_each_member's_sign": {"agree": 2, "disagree": 0}, "on_each_pair's_order": {"agree": 0, "disagree": 0, "too_close_to_tell": 1}, "mean_difference": -0.02, "mean_absolute_difference_as_percent_of_the_mean_size": 7.4, "mean_absolute_difference_in_changes_between_members_as_percent_of_their_mean_size": null}}}]}